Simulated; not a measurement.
{"material": "amorphous SiO₂/largely crystalline HfO₂ with an oxide layer of 75% Mo and 25% Te", "family": "dipole layers between amorphous silica and largely crystalline hafnia", "design": {"dopant": "Te", "codopant": "Mo", "share": 75}, "added_cations_1e14_per_cm2": {"Mo": 5.44, "Te": 1.81}, "method": "Learned potentials made this structure. NEP89 quenched the two films, and PET-MAD relaxed them, and then, with every mass set to 25 u, melted the middle of the stack at 5000 K, held it at 3200 K for 4.5 ps, cooled it to 1400 K in 9 ps and then to 100 K, and relaxed it. r²SCAN at 500 eV (PAW, Γ point, dipole correction) then relaxed it for up to 12 steps, towards 0.12 eV/Å. Atoms tagged 0 stayed where the potentials put them, and those tagged 2 moved as one body. The undoped stacks' and crystalline oxides' values were calculated beforehand in the DFT code, with the same PAW files. A threshold shift is the vacuum step of a blank, which is the same stack with a layer of HfO₂, less this stack's.", "check_against_measurements": "This method missed its check: for six elements, differences between mean shifts were 0.32 V off, where 0.25 was allowed and predicting no change gives 0.44. That supports a large change's direction, and not its size. The other quantities are unchecked. No measured shift was compared for Mo. No measured shift was compared for Te.", "limits": "There is no silicon channel, gate metal or fixed charge, and the layer was put at the interface by hand. The potentials have no explicit long-range electrostatics. PET-MAD's energies favour large dipoles more than r²SCAN's do, so it probably exaggerates differences between layers. The slab's free faces can set its gap. The melt's height is fixed by an assumed volume for each oxide, which the added thickness mostly repeats.", "note": "This is one small glass. Its step scatters from glass to glass by 0.6 to 1.2 V, depending on the layer, so only the mean of many is a prediction. A state's shares are as the DFT code divides it among the atoms, and another division would give other shares.", "zero_of_the_shifts": "The blank only adds HfO₂ to HfO₂, which should shift nothing, yet its vacuum step lies 0.26 ± 0.05 V from that of the stack with no layer, for an unknown cause. So the zero of these shifts is unsure by about that much, and those from the blank were mostly more negative than the measured ones.", "threshold_shift_of_all_cells_V": {"mean": -0.479, "standard_error": 0.072, "cells": 123, "mean_from_the_stack_with_no_layer": -0.195}, "r2SCAN": {"vacuum_step_hafnia_less_silica_eV": -1.204, "slab_gap_eV": 1.904, "highest_filled_state_shares": {"O": 0.84, "Si": 0.0, "Hf": 0.05, "Mo": 0.0, "Te": 0.11}, "lowest_empty_state_shares": {"O": 0.37, "Si": 0.0, "Hf": 0.02, "Mo": 0.61, "Te": 0.01}, "threshold_shift_V": -0.654, "largest_force_left_eV_per_angstrom": 0.976, "dopants": {"Mo": {"effective_coordination_number": 3.91, "oxygen_bond_angstrom": 1.787, "share_of_its_oxygens_on_Si": 0.13, "share_of_its_oxygens_on_Hf": 0.35}, "Te": {"effective_coordination_number": 4.09, "oxygen_bond_angstrom": 2.016, "share_of_its_oxygens_on_Si": 0.0, "share_of_its_oxygens_on_Hf": 0.62}}, "Si_O_Si_bridges": 46, "oxygens_on_one_Si": 4, "O_O_bonds": 0}, "structure_from_the_learned_potentials": {"cell_angstrom": [10.5, 10.5, 31.0], "elements": "O O Si O Si O O O O O Si Si O O O O O O O Si O O Si O O O O O Si O O O O Si O Si O Si O O Si O O O Si O O O Si O Si Si Si Si Si O O O O O O O O O Si Si Si Si O Si O Si Hf O O O Hf Hf O O O O O O Hf Hf O O O O O O O O O O O O O O O Hf Hf O O Hf Hf O O Hf Hf O O O Hf O O Hf Hf Hf O Hf O O O O O Hf O O Hf Hf O Hf O O O O Hf Hf O O Hf Hf O O O O Mo Te O O O O O Mo Mo Mo O O O O O O Te O O O O Mo Mo O O O", "tags": "000100110111100000111011001101010000010101100100101111111100111110000000112212212121222121111221222222112111122221221122112121122211211112121112111111111111111111111111111111", "positions_angstrom": [[3.497, 2.172, 6.44], [4.709, 10.22, 8.767], [0.591, 2.062, 8.802], [7.444, 2.574, 9.425], [2.102, 1.363, 6.45], [1.678, 7.81, 5.343], [0.869, 2.15, 10.366], [4.289, 4.752, 12.922], [9.574, 1.588, 8.459], [8.727, 0.57, 10.681], [6.992, 4.029, 9.908], [9.43, 5.175, 11.724], [5.683, 3.952, 10.876], [1.025, 2.388, 5.785], [9.637, 4.157, 6.533], [4.038, 8.484, 5.995], [7.383, 0.137, 8.409], [5.687, 0.768, 6.6], [4.832, 8.532, 10.765], [4.278, 4.633, 11.268], [10.252, 5.942, 10.496], [10.448, 8.305, 9.075], [4.626, 1.024, 9.756], [8.16, 4.571, 10.883], [1.365, 6.654, 7.723], [8.922, 6.267, 8.154], [8.285, 7.678, 10.416], [2.35, 7.885, 9.995], [2.509, 8.99, 6.101], [8.989, 9.223, 12.501], [2.26, 10.498, 5.575], [3.252, 1.148, 10.594], [4.19, 7.248, 8.371], [8.236, 1.189, 9.277], [9.948, 6.637, 5.808], [6.011, 10.142, 7.742], [7.526, 5.428, 6.114], [3.912, 7.482, 9.944], [5.747, 3.474, 6.515], [7.017, 4.469, 13.82], [4.978, 2.168, 7.055], [8.89, 6.453, 12.636], [10.203, 3.995, 12.6], [4.911, 2.234, 8.698], [9.001, 5.64, 6.662], [6.653, 7.967, 12.537], [5.216, 6.1, 6.475], [1.629, 1.094, 7.999], [0.41, 2.62, 13.326], [0.963, 3.523, 8.162], [5.169, 8.591, 12.35], [9.477, 7.026, 9.499], [5.951, 0.955, 12.521], [2.29, 2.354, 11.105], [8.221, 7.838, 12.055], [3.042, 3.743, 10.765], [4.154, 6.089, 10.685], [1.896, 2.374, 12.648], [6.573, 4.87, 8.568], [2.074, 9.091, 7.653], [7.481, 0.852, 12.942], [5.78, 1.039, 10.911], [10.013, 1.291, 12.929], [5.303, 2.167, 13.407], [8.876, 0.346, 12.275], [6.244, 4.941, 6.961], [4.938, 7.596, 7.003], [1.471, 7.997, 8.648], [6.199, 8.6, 7.275], [1.042, 6.544, 6.124], [1.518, 5.007, 5.84], [0.704, 3.779, 6.56], [2.993, 8.978, 21.596], [2.582, 7.265, 20.327], [6.318, 6.409, 23.842], [9.818, 3.886, 23.652], [2.996, 3.611, 21.465], [8.068, 5.294, 24.134], [8.063, 9.173, 25.588], [8.057, 10.356, 22.005], [6.318, 3.884, 23.651], [8.211, 5.174, 22.017], [2.817, 6.408, 23.844], [7.752, 7.929, 21.342], [4.567, 5.294, 24.134], [1.066, 0.046, 24.12], [8.071, 6.734, 25.654], [1.363, 1.08, 17.858], [9.817, 1.165, 23.834], [8.422, 2.012, 18.416], [4.646, 7.756, 21.875], [5.849, 2.743, 19.296], [4.518, 5.128, 22.039], [4.565, 9.174, 25.592], [4.568, 6.733, 25.657], [4.743, 6.242, 18.171], [6.315, 9.137, 23.639], [4.566, 3.92, 25.604], [9.818, 6.411, 23.832], [4.565, 1.478, 25.649], [9.818, 9.14, 23.637], [6.318, 7.883, 25.225], [6.224, 3.776, 21.514], [4.803, 8.906, 15.604], [2.817, 9.134, 23.638], [9.79, 3.847, 21.446], [1.045, 0.735, 19.798], [10.177, 2.05, 20.631], [9.29, 8.195, 15.988], [1.066, 5.294, 24.133], [9.818, 7.882, 25.22], [1.068, 3.92, 25.605], [1.067, 1.477, 25.651], [7.012, 4.311, 17.609], [2.817, 7.883, 25.225], [2.816, 1.161, 23.833], [7.899, 7.292, 18.398], [8.357, 6.315, 20.191], [9.817, 2.627, 25.232], [6.317, 2.627, 25.231], [6.375, 5.389, 20.188], [8.285, 1.144, 20.284], [8.066, 3.92, 25.607], [5.037, 4.063, 15.737], [2.816, 3.884, 23.649], [10.118, 7.303, 20.582], [2.465, 9.68, 19.736], [4.566, 0.045, 24.119], [1.062, 6.733, 25.655], [6.317, 1.161, 23.836], [9.654, 8.941, 21.516], [4.576, 6.338, 20.346], [8.067, 1.478, 25.653], [4.922, 4.154, 18.006], [9.672, 10.174, 19.929], [7.885, 2.654, 21.516], [1.058, 9.933, 21.9], [1.066, 9.173, 25.591], [2.166, 1.995, 16.384], [8.067, 0.048, 24.119], [4.454, 10.292, 21.966], [8.326, 2.77, 15.811], [6.191, 9.198, 21.48], [2.817, 2.627, 25.229], [2.562, 4.07, 16.758], [6.933, 6.801, 15.711], [3.007, 0.58, 15.111], [2.298, 2.004, 20.583], [8.578, 3.436, 17.332], [5.361, 8.309, 17.74], [3.702, 4.482, 19.702], [5.131, 10.132, 12.962], [3.856, 8.116, 13.172], [2.084, 8.48, 15.246], [1.425, 6.303, 17.977], [1.955, 8.006, 18.673], [5.47, 3.895, 14.061], [3.414, 9.317, 14.67], [1.126, 4.588, 21.9], [3.348, 8.4, 17.611], [0.101, 3.452, 17.329], [4.02, 2.25, 17.588], [0.93, 5.616, 15.193], [6.441, 0.247, 20.066], [4.755, 1.104, 19.165], [5.224, 10.337, 17.756], [0.595, 8.838, 18.153], [0.824, 2.612, 14.89], [9.328, 4.643, 19.676], [8.361, 6.944, 16.644], [0.993, 5.0, 16.752], [4.705, 2.585, 21.736], [9.36, 5.376, 16.783], [5.321, 8.286, 19.67]]}, "structure_after_r2SCAN": {"cell_angstrom": [10.5, 10.5, 31.0], "elements": "O O Si O Si O O O O O Si Si O O O O O O O Si O O Si O O O O O Si O O O O Si O Si O Si O O Si O O O Si O O O Si O Si Si Si Si Si O O O O O O O O O Si Si Si Si O Si O Si Hf O O O Hf Hf O O O O O O Hf Hf O O O O O O O O O O O O O O O Hf Hf O O Hf Hf O O Hf Hf O O O Hf O O Hf Hf Hf O Hf O O O O O Hf O O Hf Hf O Hf O O O O Hf Hf O O Hf Hf O O O O Mo Te O O O O O Mo Mo Mo O O O O O O Te O O O O Mo Mo O O O", "tags": "000100110111100000111011001101010000010101100100101111111100111110000000112212212121222121111221222222112111122221221122112121122211211112121112111111111111111111111111111111", "positions_angstrom": [[3.497, 2.172, 6.44], [4.709, 10.22, 8.767], [0.591, 2.062, 8.802], [7.446, 2.564, 9.449], [2.102, 1.363, 6.45], [1.678, 7.81, 5.343], [0.861, 2.162, 10.366], [4.392, 4.708, 12.979], [9.574, 1.588, 8.459], [8.677, 0.474, 10.643], [6.944, 4.009, 9.9], [9.374, 5.153, 11.683], [5.634, 3.911, 10.84], [1.025, 2.388, 5.785], [9.637, 4.157, 6.533], [4.038, 8.484, 5.995], [7.383, 0.137, 8.409], [5.687, 0.768, 6.6], [4.898, 8.495, 10.65], [4.281, 4.609, 11.342], [10.225, 5.934, 10.49], [10.448, 8.305, 9.075], [4.59, 1.023, 9.745], [8.094, 4.6, 10.852], [1.365, 6.654, 7.723], [8.922, 6.267, 8.154], [8.25, 7.65, 10.406], [2.349, 7.867, 9.994], [2.509, 8.99, 6.101], [8.796, 9.166, 12.524], [2.26, 10.498, 5.575], [3.216, 1.144, 10.596], [4.19, 7.248, 8.371], [8.236, 1.189, 9.277], [9.948, 6.637, 5.808], [6.011, 10.142, 7.742], [7.526, 5.428, 6.114], [3.906, 7.433, 9.938], [5.747, 3.474, 6.515], [7.061, 3.691, 13.898], [4.978, 2.168, 7.055], [8.831, 6.396, 12.626], [10.094, 3.918, 12.508], [4.911, 2.234, 8.698], [9.001, 5.64, 6.662], [6.534, 7.76, 12.507], [5.216, 6.1, 6.475], [1.629, 1.094, 7.999], [0.222, 2.537, 13.228], [0.963, 3.523, 8.162], [5.117, 8.511, 12.252], [9.464, 7.03, 9.497], [5.828, 0.903, 12.501], [2.255, 2.328, 11.169], [8.114, 7.753, 12.046], [3.008, 3.727, 10.917], [4.127, 6.052, 10.71], [1.767, 2.296, 12.699], [6.573, 4.87, 8.568], [2.074, 9.091, 7.653], [7.375, 0.89, 12.886], [5.735, 0.99, 10.888], [9.926, 1.168, 12.83], [5.028, 2.072, 13.292], [8.728, 0.278, 12.24], [6.244, 4.941, 6.961], [4.938, 7.596, 7.003], [1.471, 7.997, 8.648], [6.199, 8.6, 7.275], [1.042, 6.544, 6.124], [1.518, 5.007, 5.84], [0.704, 3.779, 6.56], [2.196, 7.96, 21.316], [1.821, 6.296, 20.012], [5.516, 5.354, 23.558], [9.016, 2.831, 23.368], [2.202, 2.638, 21.164], [7.265, 4.239, 23.85], [7.261, 8.118, 25.304], [7.273, 9.299, 21.721], [5.515, 2.83, 23.366], [7.385, 4.161, 21.694], [2.015, 5.354, 23.56], [6.93, 6.89, 20.974], [3.765, 4.24, 23.85], [0.264, -1.009, 23.836], [7.268, 5.679, 25.37], [0.787, 0.255, 17.622], [9.014, 0.111, 23.55], [7.828, 0.991, 18.205], [3.861, 6.738, 21.627], [5.267, 1.748, 19.114], [3.765, 4.117, 21.754], [3.762, 8.119, 25.308], [3.765, 5.678, 25.373], [4.047, 5.352, 17.916], [5.512, 8.082, 23.355], [3.763, 2.865, 25.319], [9.015, 5.356, 23.548], [3.763, 0.423, 25.365], [9.015, 8.085, 23.353], [5.516, 6.829, 24.941], [5.444, 2.75, 21.214], [4.098, 8.255, 15.409], [2.015, 8.08, 23.354], [9.003, 2.824, 21.196], [0.264, -0.22, 19.492], [9.401, 1.024, 20.435], [8.094, 7.22, 15.653], [0.264, 4.239, 23.849], [9.015, 6.827, 24.935], [0.266, 2.865, 25.321], [0.264, 0.423, 25.367], [6.586, 3.443, 17.429], [2.015, 6.828, 24.941], [2.014, 0.106, 23.549], [7.111, 6.138, 18.002], [7.569, 5.275, 19.858], [9.015, 1.572, 24.948], [5.514, 1.572, 24.947], [5.545, 4.307, 19.784], [7.512, 0.148, 20.05], [7.263, 2.865, 25.323], [4.656, 3.33, 15.726], [2.013, 2.83, 23.365], [9.302, 6.297, 20.23], [1.647, 8.699, 19.452], [3.763, -1.01, 23.834], [0.26, 5.678, 25.37], [5.514, 0.106, 23.552], [8.864, 7.918, 21.215], [3.759, 5.367, 20.082], [7.264, 0.423, 25.369], [4.481, 3.332, 17.852], [8.906, 9.175, 19.655], [7.117, 1.629, 21.308], [0.261, 8.879, 21.626], [0.263, 8.118, 25.307], [1.682, 1.328, 16.319], [7.264, -1.007, 23.835], [3.648, 9.269, 21.669], [7.933, 1.796, 15.674], [5.4, 8.177, 21.222], [2.014, 1.572, 24.944], [2.036, 3.401, 16.605], [5.979, 5.476, 15.305], [2.408, 0.045, 14.881], [1.482, 1.024, 20.333], [8.127, 2.453, 17.207], [4.57, 7.432, 17.504], [2.958, 3.516, 19.433], [5.164, 9.991, 12.922], [3.645, 8.047, 12.817], [1.5, 7.937, 14.653], [0.609, 5.393, 17.765], [1.172, 7.096, 18.351], [5.4, 3.69, 14.173], [2.869, 8.83, 14.359], [0.329, 3.595, 21.631], [2.577, 7.424, 17.267], [-0.45, 2.667, 17.24], [3.441, 1.44, 17.408], [0.529, 5.192, 15.0], [5.65, -0.726, 19.842], [4.032, 0.21, 19.022], [4.383, 9.427, 17.599], [-0.165, 7.929, 17.769], [0.381, 2.509, 14.848], [8.576, 3.602, 19.4], [7.462, 5.765, 16.253], [0.432, 4.198, 16.349], [3.902, 1.569, 21.402], [8.77, 4.473, 16.247], [4.489, 7.361, 19.418]]}, "run_times": ["melt and quench of 2 cells with the learned potential PET-MAD, 64 runs (174 atoms): 2,649 to 7,517 s each on 4 vCPUs (AMD EPYC, Intel Xeon).", "r²SCAN relaxation, 128 runs (174 atoms): 119 to 996 s each on 16 vCPUs (AMD EPYC, Intel Xeon).", "HSE06 single point, 4 runs (174 atoms): 611 to 1,104 s each on 16 vCPUs (AMD EPYC, Intel Xeon)."]}